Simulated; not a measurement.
{"film": "WSi2", "face": "tetragonal WSi₂(112)", "precursor": "W(CO)6", "co_reactants": ["SiH2Cl2"], "about": "A calculated cycle of thermal atomic layer deposition (ALD), in growth on one face of the film itself, so it says nothing of nucleation on another material. Its values are calculated, and use a measurement only where they say so. The precursor and the process may never have been tried, and volatility wasn't calculated. * marks an adsorbed species, (g) a gas and (s) a solid. Formulas show which atoms are joined, and no multiple bonds.", "caveat": "In rev-vdW-DF2's tests of this slab with Cl, CO and an adatom, a finer k-mesh than the energies' moved an energy of adsorption by up to 0.005 eV (0.3%), a wider cell (where the site was the same) by 0.04 eV (2.4%), and more held layers by 0.09 eV (5.5%), where the percentages are of those energies' mean size. Its outer atoms shift off their symmetric places, in patterns that lie within 0.02 eV a cell of one another. The film is taken to be this form of the crystal, though it may grow in another, or be amorphous.", "series": ["Thermal ALD on tetragonal WSi₂(112) with SiH2Cl2, in which the metal's precursor changes", "Thermal ALD on tetragonal WSi₂(112) from W(CO)6, in which the co-reactant changes", "Thermal ALD from W(CO)6 and SiH2Cl2, in which the film or its face changes"], "conditions": "W(CO)6 at 10 Pa for 2 s, then SiH2Cl2 at 100 Pa for 10 s, each followed by 5 s in vacuum.", "method": {"slab": "The slab was cut from the crystal at rev-vdW-DF2's lattice (a = 3.226, c = 7.858 Å), and is 8.4 Å thick, with its lowest 57% of atoms held and Si outermost. In rev-vdW-DF2 it had the lowest surface energy of 19 endings of 9 low-index faces that aren't polar, each in its smallest cell, at chemical potentials midway between those of the film's equilibria with its two neighbouring solids.", "dft": "Plane-wave PAW DFT in our DFT code. Each adsorbed fragment and each step was calculated alone on a slab about 11 to 14 Å wide. Learned potentials proposed poses and paths, and rev-vdW-DF2 gave the structures and the adsorbates' harmonic vibrations. r²SCAN+rVV10, optB88-vdW and RPBE are single points on those. optB88-vdW is close kin to rev-vdW-DF2, so their agreement shows little. RPBE has no dispersion, and can leave a molecule unbound on those structures, which acts as a false barrier to its landing, so its kinetics means little for bulky precursors.", "network": "The steps were listed by rule: the loss of each ligand, the scissions of small fragments, chosen transfers of H and of ligands, and the ways to volatile products. A step outside that list may be faster. A metal complex or silane that any of our cycles doses is taken only in the pose in which it lands, even where a step makes it on the face. Some have a form that is lower by 0.2 to about 2 eV, so such a step can be far too slow. No step here joins C* to C2*, which can matter. ", "rates": "Harmonic transition-state theory, on the adsorbates' own modes less a saddle's lowest, with those under 50 cm⁻¹ raised to that, and ideal gases with their full entropy. There's no tunnelling, and equivalent paths count once. Diffusion and a molecule's landing in its adsorbed state are assumed to have no barrier. An atom joins or leaves a solid, with no barrier, as a bare adatom. On a flat face a lone one usually lies well above the solid, so the last ligand may leave more easily at a real step or island. A metal atom can also do so with one of the face's O, as at a kink, and in a further run with one halogen. Either can give etching, which may or may not be real. Where DFT's layers of a compound film's own elements, or of Al or Zn, gather into islands, atoms also pass straight between those and the solids, which can speed etching as well as growth, though a step's values are a lone adatom's. Other atoms first have to leave theirs.", "simulation": "Our own mean-field rate equations, with 15 sites a nm² and nothing fitted to measurements, ran from the clean face for up to 100 cycles. Residues can go on building up for thousands, so even a growth that isn't marked as still changing may later fall, or stop. By-products never return, one with a metal, Si or B but no C or H leaves no faster than its vapour pressure in that functional allows (where it isn't also a reactant, and the calculated solids and 100 Pa of O2 can make it up; RPBE's is often many powers of ten above the others', and can give false etching), and the face keeps its structure. In a cycle, residues stay on top and block the face, and a solid that their chemical potentials favour is only noted. The precursor was also run by itself, on the steps that all its cycles on this face share, and once more with its metal's carbides, nitrides, oxides and phosphides free to grow and one atomic layer of the film within reach. Any carbon of its own can also become graphite, with no barrier, in a third such run, and in no other. In those three its own O, and its N except on a nitride, are crowded as its other fragments are. No other solid has a surface of its own, so the model can miss the growth of an oxide that ends a real window. The cycles ended sooner only where they repeated exactly, or were very slow to integrate. Any others are marked as still changing if their deposit varied by over 5% plus 0.005 atoms a nm² in the last 30, unless they swing. A swing's mean can depend on the time steps. The metal and each calculated compound of the film's two elements can grow, with no barrier to nucleation or to mixing, though a bare metal atom reaches a compound only through its pure solid, and one atomic layer of the earlier film can react in each cycle, or in the whole of a reactant's run by itself. Many windows rest on that depth. Si or B that nothing takes up stays adsorbed, so its dose limits itself by assumption. Bare foreign adatoms that are under 1e-20 a site name no solid, unless the face also holds islands of them, or bare carbon chains.", "crowding": "A fragment's binding weakens as in DFT's layers of it, or of one with the same two or more atoms other than H, and steeply beyond the densest, which a small cell can make too sharp for a large ligand. Any other, and NH3, is raised by the layer's spreading pressure times its van der Waals footprint, and if it's volatile by at most its binding. Any attraction in DFT's layers is left out, unless single atoms gather into islands. A gas with a calculated vapour pressure counts as volatile above 1e-4 Pa, a sharp switch that can itself start or stop the growth. Only this cycle's own layers lend their curves, so another cycle on this face may crowd the same fragment differently. A molecule that may lie on top of the layer takes almost no room, so one that evaporates slowly can pile up past a layer. A metal complex's saddle is raised as its reactants are, and any other by the mean of its two sides. There are no hydrogen bonds between unlike species, so NH3 and H2O are hindered too much. In 5678 of our rev-vdW-DF2 calculations of a fragment or a saddle in a layer of another, made after this rule was chosen, the mean rise was 0.52 eV, and 0.80 eV by this rule, whose mean error was 0.50 eV (77% of the rises' mean size). 40% of those layers were of O, CO, Cl or F, and 75% on pure metals. A full layer can jam, since a step's products need their whole size in it, which can give a false lack of growth. Growth can be very sensitive to those sizes: making one residue 7% smaller cut one cycle's a hundredfold, and giving fragments that differ only in H their own sizes, in place of one, moved some onsets by over 200 K, in several functionals alike. The model also assumes that H crowds only H, that bare metal atoms crowd only each other, that a co-reactant's own O, N, halogen, Si, B, Al or Zn species crowd only each other (but for O beside a halide or oxide precursor), and that all the rest crowd each other. In DFT's layers those groups do crowd each other. The assumption stands in for a real layer's defects and for reactions on top of it, so the groups' amounts can add up to more than a real face holds. One further run has a single group."}, "checks_against_measurements": ["This model missed our pass mark against published processes (70% of each outcome right, and temperatures within 50 K, better than guessing their median and 75% in order). So did an earlier version, whose cases guided its changes. It ran at its own doses, on flat faces, and is fitted to no case, but wasn't built blind to any. Growth counted, self-limited or not, at any temperature that the paper tried, unless one foreign solid stayed favoured. The figures are rev-vdW-DF2's. Its new cases are too few for a pass. Of 6 processes that grew the metal, it grew it in 3, but all of those are just old cases with one more dose. In 6 that grew an oxide or a nitride, it grew no metal, but nothing else either. For 7 precursors, its temperatures of decomposition were a mean 219 K from the published ones (42% of the absolute temperature; +162 K with its sign), or 120 K (23%; +40 K) if their carbon can become graphite, against 85 K for guessing their median. Many of the published ones are only upper bounds, and one is disputed. On the old cases, which are no test of the changes, it grew the metal in 19 of the 24 that did (RPBE in 4, and rev-vdW-DF2 in 2 if every adsorbate crowds every other), and wrongly in 3 of the 11 that didn't. It was off by 78 K (16%; +58 K) in 18 lowest reported temperatures of growth, against 47 K for guessing, and by 267 K (50%; +255 K) in 8 of decomposition, or 126 K (24%; +37 K) with graphite, against 86 K. Temperatures outside 50 to 650 °C count as those ends, and without graphite 9 of the 15 precursors didn't decompose below 650 °C. Most of the processes that grew the metal burn the ligands of Ru, Rh or Ir, and none confirms the model's growth from a chloride, or of a silicide or an aluminide.", "Against the tabulated enthalpies of 26 whole reactions of 12 precursors (halides, carbonyls and RuO₄), for each molecule of precursor, the mean absolute error was 1.57 eV (47% of the mean size) in rev-vdW-DF2, 1.59 (47%) in r²SCAN+rVV10, 1.94 (57%) in optB88-vdW and 1.76 (52%) in RPBE. Every one was too far uphill in every method, so the methods' spread doesn't show this error. VASP repeated three of them in all but RPBE, and was a further 0.05 to 0.36 eV uphill (2% to 13% of the error). In rev-vdW-DF2, 93 differences between them of over 0.3 eV (5.1 on average) were 15% off, and 95% had the right sign. So rev-vdW-DF2 missed our pass mark (0.5 eV and 15%). For 3 that burn two precursors' ligands, the mean absolute error was 5.53 eV (8.9% of the mean size) in rev-vdW-DF2, 4.46 (7.1%) in r²SCAN+rVV10, 5.67 (9.1%) in optB88-vdW and 4.88 (7.8%) in RPBE. So rev-vdW-DF2 missed our pass mark (the same).", "Against 15 barriers of small molecules on Ru, Rh, Ir and NiAl, derived from measurements (three are those of functionals that match molecular beams, one of them RPBE), the mean absolute error was 0.41 eV (46% of the mean size) in rev-vdW-DF2, 0.50 (55%) in r²SCAN+rVV10, 0.35 (39%) in optB88-vdW and 0.16 (18%) in RPBE. On average rev-vdW-DF2 put the 7 from the gas 0.56 eV (77%) too low, the 5 splittings on the surface 0.29 eV (31%) too low and the 3 recombinations 0.28 eV (22%) too high. In rev-vdW-DF2, 29 differences between them of over 0.2 eV (0.87 on average) were 58% off, and 86% had the right sign. So rev-vdW-DF2 missed our pass mark (0.2 eV and 25%, with differences under 50% off and 85% right in sign). RPBE met it. Trends between faces are barely tested. No measured case had a halogen, a precursor or a large ligand, or was on Mo or a silicide.", "Against 9 binding energies of H, O and small molecules on Ru, Rh and Ir, derived from measurements, the mean absolute error was 0.33 eV (29% of the mean size) in rev-vdW-DF2, 0.49 (43%) in r²SCAN+rVV10, 0.33 (29%) in optB88-vdW and 0.29 (25%) in RPBE. In rev-vdW-DF2, all of them were too strong. RPBE's error is mostly that of NH₃ and two alkanes, which it binds too weakly or not at all. In rev-vdW-DF2, 7 differences between them of over 0.2 eV (0.61 on average) were 25% off, and 100% had the right sign. So rev-vdW-DF2 missed our pass mark (0.2 eV and 25%, with differences under 50% off and 85% right in sign). Trends between faces are barely tested. No measured case had a halogen, a precursor or a large ligand, or was on Mo or a compound."], "this_network": {"fragments": 61, "steps": {"with a saddle": 83, "with no saddle on their lowest proposed path": 3, "dropped, since a fragment of theirs falls apart by itself": 2}, "layers": 16}, "how_steps_are_given": "Each functional's list is the reaction energy and the barrier (electronic, in eV), and log10 of the rate constant per second at 200, 300 and 400 °C. All are for the bare face, and count from reactants that lie apart, so crowding changes them. A rate is the constant times each reactant's coverage, and a landing's is for one site at its dose's pressure. The bonds and the prefactor are rev-vdW-DF2's, and the prefactor goes with the electronic barrier at 300 °C. The lists of fastest steps rank only scissions, chosen transfers and desorption, and not additions or most other reverse steps, which may be faster.", "cycle": {"simulation": "rev-vdW-DF2's at 250 °C", "outcome": "unlimited growth, off the film's composition, with solid WC favoured", "its last cycle's balance for each W atom, to two figures, without traces but with side reactions, which an endless supply of gas can make huge": "W(CO)6(g) + 0.056 SiH2Cl2(g) → W(s) + 0.052 SiCl2(g) + 6 CO(g) + 0.054 H2(g)", "route": "One closed route along that cycle's net flows, for one unit of W. Others run beside it, so its net reaction needn't be the balance. On balance this route takes up no SiH2Cl2.", "net": {"reaction": "W(CO)6(g) → W(s) + 6 CO(g)", "electronic energy, and free energy at 200, 300 and 400 °C with each gas at 1 bar, in eV": {"rev-vdW-DF2": [4.96, 1.2, 0.48, -0.22], "r²SCAN+rVV10": [5.09, 1.32, 0.61, -0.1], "optB88-vdW": [4.96, 1.2, 0.48, -0.22], "RPBE": [4.41, 0.64, -0.07, -0.78]}, "agreement": "The functionals disagree on the sign at 300 °C, where they differ by up to 0.68 eV, or 166% of its mean size.", "by_other_methods": {"about": "Enthalpy at 298 K, partly from measurement. The gases and the solid's free atoms are in each method, in Gaussians, with rev-vdW-DF2's vibrations. The atoms condense by their elements' measured enthalpies of sublimation (CRC Handbook, 2000), and a compound forms from its elements in rev-vdW-DF2. It has no spin–orbit coupling, whose lowering of a heavy atom would put deposition further downhill. No rate or simulation uses it. Against the tabulated enthalpies of 12 reductions of gaseous halides and oxides by H₂, the mean absolute error was 0.46 eV (20% of the mean size) in ωB97M-V, 0.55 (23%) in ωB97M(2) and 0.35 (15%) in CCSD(T). So ωB97M-V missed our pass mark (0.5 eV and 15%). On the 26 reactions by which the slabs' methods were checked, the mean absolute error was 0.72 eV (21% of the mean size) in ωB97M-V, 0.85 (25%) in ωB97M(2) and 0.32 (9.4%) in CCSD(T). On the 3 that burn ligands, the mean absolute error was 1.68 eV (2.7% of the mean size) in ωB97M-V, 1.68 (2.7%) in ωB97M(2) and 0.32 (2.1%) in CCSD(T) (on the 1 that gave a value). No scored case had Rh or Ir.", "enthalpy_at_25_°C_eV": {"CCSD(T)": 2.73, "ωB97M-V": 2.24, "ωB97M(2)": 3.42}}}, "doses": [{"dose": "W(CO)6", "sum": "W(CO)6(g) → W(CO)2* + 4 CO(g)", "steps": [{"step": "W(CO)6(g) → W(CO)6*", "rev-vdW-DF2": [-0.75, 0.0, 3.6, 3.6, 3.6], "r²SCAN+rVV10": [-0.94, 0.0, 3.6, 3.6, 3.6], "optB88-vdW": [-0.85, 0.0, 3.6, 3.6, 3.6], "RPBE": [0.83, 0.83, -11.0, -9.3, -8.1]}, {"step": "W(CO)6* → W(CO)5* + CO*", "rev-vdW-DF2": [-0.4, 0.28, 8.9, 9.4, 9.8], "r²SCAN+rVV10": [-0.49, 0.18, 10.0, 10.3, 10.5], "optB88-vdW": [0.37, 8.0, 8.6, 9.1], "RPBE": [-0.07, 0.5, 6.6, 7.5, 8.2], "bonds_at_the_saddle": "W–C 2.74 Å", "log10_prefactor": 11.9}, {"step": "W(CO)5* → W(CO)4* + CO*", "rev-vdW-DF2": [-0.48, 6.4, 7.7, 8.6], "r²SCAN+rVV10": [-0.35, 0.78, 5.0, 6.5, 7.5], "optB88-vdW": [-0.27, 0.68, 6.1, 7.4, 8.3], "RPBE": [-0.35, 0.35, 9.6, 10.3, 10.8], "bonds_at_the_saddle": "W–C 2.99 Å", "log10_prefactor": 13.4}, {"step": "W(CO)4* → W(CO)3* + CO*", "note": "Its lowest proposed path had no saddle. Any further barrier is the height of a pose on that path over the lowest one.", "rev-vdW-DF2": [-0.21, 10.1, 10.6, 11.1], "r²SCAN+rVV10": [-0.13, 10.0, 10.6, 11.0], "optB88-vdW": [-0.24, 0.24, 10.5, 11.0, 11.4], "RPBE": [-0.45, 0.05, 12.5, 12.7, 12.8], "log10_prefactor": 13.2}, {"step": "W(CO)3* → W(CO)2* + CO*", "rev-vdW-DF2": [0.47, 0.75, 4.9, 6.2, 7.2], "r²SCAN+rVV10": [0.54, 0.83, 4.1, 5.6, 6.6], "optB88-vdW": [0.45, 0.78, 4.5, 5.9, 6.9], "RPBE": [0.47, 0.87, 3.6, 5.2, 6.3], "bonds_at_the_saddle": "W–C 2.30 Å", "log10_prefactor": 12.8}, {"step": "CO* → CO(g)", "times": "4", "rev-vdW-DF2": [0.85, 0.85, 7.6, 9.1, 10.0], "r²SCAN+rVV10": [0.83, 0.83, 7.9, 9.3, 10.2], "optB88-vdW": [0.82, 0.82, 7.9, 9.3, 10.2], "RPBE": [0.4, 0.4, 12.5, 13.1, 13.1], "log10_prefactor": 16.5}]}, {"dose": "SiH2Cl2", "sum": "W(CO)2* → W(s) + 2 CO(g)", "steps": [{"step": "W(CO)2* → W(CO)* + CO*", "rev-vdW-DF2": [1.36, 1.37, -2.3, 0.2, 2.0], "r²SCAN+rVV10": [1.5, 1.5, -3.2, -0.5, 1.4], "optB88-vdW": [1.35, 1.39, -2.5, 0.0, 1.8], "RPBE": [1.43, 1.55, -4.2, -1.4, 0.6], "bonds_at_the_saddle": "W–C 2.56 Å", "log10_prefactor": 12.2}, {"step": "W(CO)* → W* + CO*", "rev-vdW-DF2": [1.33, 1.33, -1.6, 1.0, 2.6], "r²SCAN+rVV10": [1.52, 1.52, -3.6, -0.7, 1.3], "optB88-vdW": [1.31, 1.31, -1.4, 1.0, 2.7], "RPBE": [1.48, 1.48, -3.7, -1.0, 0.9], "bonds_at_the_saddle": "W–C 2.76 Å", "log10_prefactor": 12.6}, {"step": "CO* → CO(g)", "times": "2", "values": "as above"}, {"step": "W* → W(s)", "reaction_energy_eV": {"rev-vdW-DF2": -1.45, "r²SCAN+rVV10": -1.53, "optB88-vdW": -1.44, "RPBE": -1.31}}]}]}, "competing_reactions": {"fastest_steps_of_each_reactant_and_ligand": {"W(CO)6*": [{"step": "W(CO)6* → W(CO)6(g)", "rev-vdW-DF2": [0.75, 0.75, 10.9, 12.2, 13.0], "r²SCAN+rVV10": [0.94, 0.94, 8.9, 10.5, 11.6], "optB88-vdW": [0.85, 0.85, 9.8, 11.3, 12.3], "RPBE": [-0.83, 0.0, 13.0, 13.1, 13.1], "log10_prefactor": 18.7}, {"step": "W(CO)6* → W(CO)5* + CO*", "values": "as above"}], "SiH2Cl2*": [{"step": "SiH2Cl2* → SiH2Cl2(g)", "rev-vdW-DF2": [0.38, 0.38, 12.2, 12.7, 13.0], "r²SCAN+rVV10": [0.39, 0.39, 12.1, 12.6, 12.9], "optB88-vdW": [0.46, 0.46, 11.4, 12.0, 12.4], "RPBE": [-0.18, 0.0, 13.0, 13.1, 13.1], "log10_prefactor": 16.0}, {"step": "SiH2Cl2* → SiHCl2* + H*", "rev-vdW-DF2": [-1.25, 0.25, 10.0, 10.3, 10.5], "r²SCAN+rVV10": [-1.42, 0.3, 9.5, 9.9, 10.1], "optB88-vdW": [-1.23, 0.33, 9.2, 9.6, 9.9], "RPBE": [-1.22, 0.31, 9.3, 9.7, 10.0], "bonds_at_the_saddle": "Si–H 1.57 Å", "log10_prefactor": 12.5}, {"step": "SiH2Cl2* → SiH2Cl* + Cl*", "rev-vdW-DF2": [-1.27, 0.48, 7.0, 7.9, 8.5], "r²SCAN+rVV10": [-1.41, 0.58, 6.0, 7.0, 7.7], "optB88-vdW": [-1.26, 0.49, 6.9, 7.8, 8.4], "RPBE": [-1.24, 0.61, 5.7, 6.8, 7.5], "bonds_at_the_saddle": "Cl–Si 2.17 Å", "log10_prefactor": 12.1}], "CO*": [{"step": "CO* → CO(g)", "values": "as above"}, {"step": "CO* → C* + O*", "rev-vdW-DF2": [-0.71, 0.88, 3.2, 4.7, 5.8], "r²SCAN+rVV10": [-0.95, 0.74, 4.6, 5.9, 6.8], "optB88-vdW": [-0.78, 0.86, 3.4, 4.9, 5.9], "RPBE": [-0.42, 1.13, 0.5, 2.5, 3.9], "bonds_at_the_saddle": "C–O 1.80 Å", "log10_prefactor": 12.4}]}, "the_precursor_alone": {"about": "One dose and purge of the precursor on the clean face at 400 °C, in rev-vdW-DF2's simulation.", "gases_given_off_less_taken_up_per_nm2": {"CO(g)": 170, "W(CO)6(g)": -28}, "left_on_each_nm2": {}, "one_of_its_routes": "W(CO)6(g) → W(s) + 6 CO(g)", "steps": [{"step": "W(CO)6(g) → W(CO)6*", "values": "as above"}, {"step": "W(CO)6* → W(CO)5* + CO*", "values": "as above"}, {"step": "W(CO)5* → W(CO)4* + CO*", "values": "as above"}, {"step": "W(CO)4* → W(CO)3* + CO*", "values": "as above"}, {"step": "W(CO)3* → W(CO)2* + CO*", "values": "as above"}, {"step": "W(CO)2* → W(CO)* + CO*", "values": "as above"}, {"step": "W(CO)* → W* + CO*", "values": "as above"}, {"step": "CO* → CO(g)", "times": "6", "values": "as above"}, {"step": "W* → W(s)", "values": "as above"}]}, "by_thermodynamics": {"about": "Each reactant's most favourable overall reaction by itself or with the film, whatever its rate, among the calculated solids and this network's gases, by rev-vdW-DF2's free energy at 300 °C.", "W(CO)6": {"reaction": "8/3 WSi2(s) + W(CO)6(g) → 3 SiO2(s) + 7/3 SiC(s) + 11/3 WC(s)", "electronic energy, and free energy at 200, 300 and 400 °C with each gas at 1 bar, in eV": {"rev-vdW-DF2": [-17.52, -15.44, -15.01, -14.57], "r²SCAN+rVV10": [-19.29, -17.21, -16.78, -16.34], "optB88-vdW": [-18.5, -16.43, -16.0, -15.56], "RPBE": [-12.77, -10.7, -10.27, -9.83]}, "agreement": "The functionals agree on the sign at 300 °C, where they differ by up to 6.51 eV, or 45% of its mean size."}, "SiH2Cl2": {"reaction": "SiH2Cl2(g) → 1/2 Si(s) + 1/2 SiCl4(g) + H2(g)", "electronic energy, and free energy at 200, 300 and 400 °C with each gas at 1 bar, in eV": {"rev-vdW-DF2": [-0.11, -0.31, -0.35], "r²SCAN+rVV10": [-0.09, -0.27, -0.3, -0.33], "optB88-vdW": [-0.08, -0.26, -0.32], "RPBE": [0.05, -0.13, -0.16, -0.19]}}}, "decomposition_in_the_gas": {"method": "Single points in Gaussian bases in our DFT code, on PBE0-D3(BJ) structures, for the single steps that a search with the learned potential OrbMol-v2 found likeliest. Saddles have transition-state theory's rates, and bonds that break without one a ceiling, from rejoining at every collision. The rates are for 10 Pa of the vapour in 100 Pa of N2, and are forward ones alone, so less is lost where the products rejoin. Surfaces, chains and routes of several steps aren't counted, and can be far faster. Against 5 measured rates of silanes' and aluminium alkyls' eliminations at high pressure, the rates were off by a mean factor of 18.1 in ωB97M-V, 19.8 in PBE0-D3(BJ) and 86.0 in r²SCAN-D4. As free-energy barriers, in ωB97M-V, 8 differences between them of over 0.2 eV (0.68 on average) were 29% off, and 100% had the right sign. So ωB97M-V missed our pass mark (tenfold, with differences under 50% off and 85% right in sign). No transition metal's rate was checked, nor the slowing at low pressure. These rates aren't in the simulation.", "W(CO)6": {"no_result": "It isn't given here."}, "SiH2Cl2": {"fastest_at_400_°C": "SiH2Cl2 → SiHCl + HCl", "log10 of the calculated channels' forward rate per second at 200, 300 and 400 °C": {"ωB97M-V": [-18.9, -13.3, -9.4], "PBE0-D3(BJ)": [-17.4, -12.1, -8.4], "r²SCAN-D4": [-18.2, -12.7, -8.9], "ωB97M(2)": [-19.7, -14.0, -10.0], "CCSD(T)": [-19.3, -13.6, -9.7]}}}}, "simulated_growth": {"about": "Simulated every 25 °C. Growth is the metal's atoms a nm² in the last cycle, and counts from 0.15. It's unlimited, as in chemical vapour deposition, if it's over 30 or if a dose of the precursor by itself still deposits over a quarter as much after 200 to 1,900 s of it, on the shared steps, which lack any traps or routes that this cycle's add. That deposit may then still be changing, by tenfold or more. What one reactant deposits otherwise is named at about that share, and etching is a net loss of the metal. Such rates assume an endless supply of gas. Self-limited growth needn't be saturated, since the cycle may clear the residues that stop a reactant by itself. A window is where growth is self-limited, the metal's share of the deposit is within 9 at.% of the film's, the precursor doesn't go on depositing with its residues, and no foreign solid is named. One is named only if it's favoured at the end of every dose (in unlimited growth, of the precursor's), among the elements and the incomplete set of compounds, nearly all binary, that were calculated. The face also has to hold over one atom a nm² of each of its foreign elements, even if only in whole ligands, so a solid may be favoured within a window too. Of several, the one that gains most for each of its atoms is named, though another may be more stable. All four functionals put every checked deposition from a halide, a carbonyl or RuO4 too far uphill, by about half of its enthalpy's mean size, so a lack of growth, or etching, may be false even where they agree.", "doubt": "Any metal from the precursor by itself grows at this compound face's rates, though it would soon cover the face, so such growth may be false. The precursor's carbon has no sink in the model's main runs, so any that stays shuts the face, and limits the growth by assumption. A lack of deposition by the precursor alone, or a window's upper end, is therefore no sign that it's stable. In the other limit, if its carbon can also become graphite with no barrier, which may be too easy, the precursor alone first goes on depositing at 250 °C in rev-vdW-DF2. Only bare C atoms and chains become graphite, so any other fragments can jam the face, and delay that by over 100 K.", "rev-vdW-DF2": {"outcomes": {"50 to 75 °C": "no growth of WSi2, with solid C favoured", "100 to 200 °C": "no growth of WSi2, with solid SiC favoured", "225 °C": "no growth of WSi2, with solid WC favoured", "250 to 350 °C": "unlimited growth, off the film's composition, with solid WC favoured", "375 °C": "unlimited growth, off the film's composition, with solid WC favoured; the precursor by itself deposits more if its residues can form WC", "400 to 550 °C": "unlimited growth, off the film's composition", "575 to 650 °C": "unlimited growth"}, "°C": [100, 150, 200, 250, 300, 350, 400], "W in a cycle": [0, 0, 0.012, 0.59, 3.3, 7.6, 15], "Si in a cycle": [0, 0, 0.023, 0, 0.017, 0.093, 0.46], "W from the precursor alone, with no sink for its carbon": [0, 0, 0, 0.18, 2.6, 7.4, 15], "W from the precursor alone, if its residues can form solids, and its carbon graphite, with no barrier": [0, 0, 0, 0.18, 2.6, 7.8, 11], "still_changing_in_the_last_cycle": "375 to 475 °C", "C left in broken ligands by its first dose": [0, 0, 0, 0, 0, 0, 0.0083], "at_225_°C_where_the_cycles_give_no_growth": {"left_on_each_nm2": {"Cl*": 4.9, "W(CO)2*": 3.7, "H*": 2.3}, "most_limiting_step": "W(CO)* → W* + CO*, in the dose and purge of SiH2Cl2. Its barrier on the bare face is 1.33 eV. Made ten times faster both ways, it raises the growth a few cycles later from 0.1 to 0.3, the most of 10 tried that pile up no residue. Over the last 20 of 200 more cycles the mean growth is 0.3 with that haste, and 0.1 without. It makes a bare adatom, which real growth may not need."}}, "r²SCAN+rVV10": {"outcomes": {"50 to 100 °C": "no growth of WSi2, with solid C favoured", "125 to 225 °C": "no growth of WSi2, with solid SiC favoured", "250 °C": "no growth of WSi2, with solid WC favoured", "275 to 375 °C": "unlimited growth, off the film's composition, with solid C favoured", "400 °C": "unlimited growth, off the film's composition, with solid C favoured; the precursor by itself deposits more if its residues can form WC", "425 to 525 °C": "unlimited growth, off the film's composition, with solid C favoured", "550 to 575 °C": "unlimited growth, off the film's composition, with solid SiO2 favoured", "600 to 650 °C": "unlimited growth, off the film's composition"}, "°C": [100, 150, 200, 250, 300, 350, 400], "W in a cycle": [0, 0, 0, 0.034, 1.2, 4.5, 13], "Si in a cycle": [0, 0, 0, 0, 0, 0.013, 0.071], "W from the precursor alone, with no sink for its carbon": [0, 0, 0, 0.0098, 0.39, 4.3, 11], "the same if its residues can form solids": [0, 0, 0, 0.0098, 0.39, 4.5, 16], "W from the precursor alone, if its residues can form solids, and its carbon graphite, with no barrier": [0, 0, 0, 0.0098, 0.39, 4.5, 16], "still_changing_in_the_last_cycle": "400 to 450 °C", "C left in broken ligands by its first dose": [0, 0, 0, 0, 0, 0, 0.011], "at_250_°C_where_the_cycles_give_no_growth": {"left_on_each_nm2": {"Cl*": 5.3, "W(CO)2*": 3.7, "H*": 2.3}, "most_limiting_step": "W(CO)* → W* + CO*, in the dose and purge of SiH2Cl2. Its barrier on the bare face is 1.52 eV. Made ten times faster both ways, it raises the growth a few cycles later from 0.034 to 0.13, the most of 11 tried that pile up no residue. Over the last 20 of 200 more cycles the mean growth is 0.13 with that haste, and 0.034 without. It makes a bare adatom, which real growth may not need."}}, "optB88-vdW": {"outcomes": {"50 to 75 °C": "no growth of WSi2, with solid C favoured", "100 to 175 °C": "no growth of WSi2, with solid SiC favoured", "200 °C": "no growth of WSi2, with solid WC favoured", "225 to 350 °C": "unlimited growth, off the film's composition, with solid WC favoured", "375 °C": "unlimited growth, off the film's composition, with solid WC favoured; the precursor by itself deposits more if its residues can form WC", "400 °C": "unlimited growth, off the film's composition; the precursor by itself deposits more if its residues can form WC", "425 to 575 °C": "unlimited growth, off the film's composition", "600 to 650 °C": "unlimited growth"}, "°C": [100, 150, 200, 250, 300, 350, 400], "W in a cycle": [0, 0, 0.019, 0.85, 3.6, 9.4, 17], "Si in a cycle": [0, 0, 0, 0, 0, 0.025, 0.14], "W from the precursor alone, with no sink for its carbon": [0, 0, 0, 0.26, 3.2, 9.2, 7.7], "the same if its residues can form solids": [0, 0, 0, 0.26, 3.2, 9.7, 12], "W from the precursor alone, if its residues can form solids, and its carbon graphite, with no barrier": [0, 0, 0, 0.26, 3.2, 9.7, 12], "still_changing_in_the_last_cycle": "375 to 475 °C", "C left in broken ligands by its first dose": [0, 0, 0, 0, 0, 0, 0.008], "at_200_°C_where_the_cycles_give_no_growth": {"left_on_each_nm2": {"Cl*": 4.9, "W(CO)2*": 3.8, "H*": 3.6}, "most_limiting_step": "W(CO)* → W* + CO*, in the dose and purge of SiH2Cl2. Its barrier on the bare face is 1.31 eV. Made ten times faster both ways, it raises the growth a few cycles later from 0.019 to 0.061, the most of 12 tried that pile up no residue. Over the last 20 of 200 more cycles the mean growth is 0.061 with that haste, and 0.019 without. It makes a bare adatom, which real growth may not need."}}, "RPBE": {"outcomes": {"50 to 650 °C": "no growth of WSi2"}, "°C": [100, 150, 200, 250, 300, 350, 400], "W in a cycle": [0, 0, 0, 0, 0, 0, 0], "Si in a cycle": [0, 0, 0, 0, 0, 0, 0], "W from the precursor alone, with no sink for its carbon": [0, 0, 0, 0, 0, 0, 0], "W from the precursor alone, if its residues can form solids, and its carbon graphite, with no barrier": [0, 0, 0, 0, 0, 0, 0], "C left in broken ligands by its first dose": [0, 0, 0, 0, 0, 0, 0], "at_400_°C_where_the_cycles_give_no_growth": {"left_on_each_nm2": {"Cl*": 1.4, "Si*": 0.97, "H*": 0.24}}}, "rev-vdW-DF2, if every adsorbate crowds every other": {"50 to 175 °C": "no growth of WSi2, with solid C favoured", "200 °C": "no growth of WSi2, with solid WC favoured", "225 to 350 °C": "no growth of WSi2", "375 °C": "no growth of WSi2; the precursor by itself deposits more if its residues can form WC", "400 to 650 °C": "no growth of WSi2"}, "rev-vdW-DF2, if a metal atom can join or leave the film with one halogen, as at a kink": {"50 to 75 °C": "no growth of WSi2, with solid C favoured", "100 to 200 °C": "no growth of WSi2, with solid SiC favoured", "225 °C": "no growth of WSi2, with solid WC favoured", "250 to 350 °C": "unlimited growth, off the film's composition, with solid WC favoured", "375 °C": "unlimited growth, off the film's composition, with solid WC favoured; the precursor by itself deposits more if its residues can form WC", "400 to 550 °C": "unlimited growth, off the film's composition", "575 to 650 °C": "unlimited growth"}}, "one_simulated_cycle": {"about": "Cycle 100 of rev-vdW-DF2's simulation at 250 °C, on each nm². Only the largest amounts are given.", "doses": [{"dose": "W(CO)6", "gases_given_off_less_taken_up": {"CO(g)": 2.7, "W(CO)6(g)": -0.59, "H2(g)": 0.01}, "left_after_its_purge": {"Cl*": 4.9, "W(CO)2*": 3.6, "H*": 1.9}, "change_in_solids": {"W(s)": 0.16}}, {"dose": "SiH2Cl2", "gases_given_off_less_taken_up": {"CO(g)": 0.87, "SiH2Cl2(g)": -0.033, "SiCl2(g)": 0.028, "H2(g)": 0.022}, "left_after_its_purge": {"Cl*": 4.9, "W(CO)2*": 3.2, "H*": 1.9}, "change_in_solids": {"W(s)": 0.43}}]}, "simulated_window_up_to_400_°C": {"rev-vdW-DF2": "none", "r²SCAN+rVV10": "none", "optB88-vdW": "none", "RPBE": "none", "agreement": "No functional has one.", "rev-vdW-DF2, if every adsorbate crowds every other": "none", "rev-vdW-DF2, if a metal atom can join or leave the film with one halogen, as at a kink": "none"}}